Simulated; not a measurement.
{"material": "WSi₂N₄ on TiNBr", "family": "stacked monolayers of unlike semiconductors", "design": {"first": "TiNBr", "second": "WSi2N4"}, "what": "The band offsets of one monolayer on another. The barrier for an electron is the second sheet's conduction edge less the first's, and for a hole the first's valence edge less the second's. Where a sheet's two faces are of different elements, the one named last faces the other sheet. A polar sheet's free structure may be given either way up. No sheet's stability was tested. Structures are Cartesian, in Å.", "method": "Each free sheet is relaxed in r²SCAN+rVV10 within its structure type, after a rough relaxation in PBEsol. Its band edges against the vacuum are HSE06's, with r²SCAN's shift by spin–orbit coupling. A slightly strained common cell, relaxed in r²SCAN+rVV10, adds the dipole that joining makes. It stands for a twisted or incommensurate stack, on which the spacing and binding depend. The sheets' mixing of states and screening of each other are left out, as are excitons, and an alloy is one ordered cell. All is in VASP, without spin polarisation.", "check_against_measurements": {"summary": "No barrier for electrons was scored against a measurement in this family. Five between dichalcogenides of Mo, W or Pt were missed by 0.07 eV on average (Baranowski 2017, Li 2021, Catanzaro 2023, Zhao 2024, Zhang 2025). The one that was found for another sheet, from MoS₂ into BN, is converted from two measurements for holes that disagree (Xing 2020, Huberich 2026), and the calculation is 1.3 eV under their mean. The barrier for holes failed its check, mostly through doubtful measurements that it missed by up to 2.8 eV, as from WSe₂ into SnS₂ (Zribi 2019). It was 0.4 to 0.5 eV too small into BN from three dichalcogenides (Ulstrup 2019, Sushko 2020, Magorrian 2022), and 0.4 too large from MoSe₂ into PbI₂ (Xiao 2020). From WS₂ into GaS it is 0.97 eV, against 0.58 for stoichiometric GaS and 0.92 for a sulphur-poor film (Lu 2021). The least change below is a guess from those misses. No binding energy was checked.", "properties": {"barrier for electrons": {"bar": "unchecked", "least_change_taken_as_resolved": "0.6 eV"}}, "failed": {"barrier for holes": "an error in a change of 1.12 eV, against a bar of 0.35 and 1.07 for predicting no change, mostly through three doubtful measurements among nine"}}, "caution": "Some of these results are doubtful; see the notes after them.", "first": {"name": "TiNBr", "formula": "TiNBr", "structure_type": "rectangular, like FeOCl", "edges_against_the_facing_vacuum_eV": {"r2SCAN": {"valence": -6.545, "conduction": -5.611}, "HSE06": {"valence": -6.939, "conduction": -5.342}, "HSE06_with_spin_orbit_shift": {"valence": -6.931, "conduction": -5.334}}, "edges_in_this_cell's_zone": ["Γ", "Γ"], "gap_eV": 1.597, "least_direct_gap_eV": 1.597, "vacuum_rise_from_far_to_facing_side_eV": -0.0, "before_relaxing": {"symbols": ["Ti", "Ti", "N", "Br", "N", "Br"], "cell": [[3.349, 0.0, 0.0], [0.0, 3.927, 0.0], [0.0, 0.0, 19.49912]], "positions": [[0.0, 0.0, 10.41612], [1.6745, 1.9635, 9.083], [0.0, 1.9635, 10.16616], [1.6745, 0.0, 12.49912], [1.6745, 0.0, 9.33296], [0.0, 1.9635, 7.0]]}, "relaxed": {"symbols": ["Ti", "Ti", "N", "Br", "N", "Br"], "cell": [[3.354744, 0.0, 0.0], [0.0, 3.920715, 0.0], [0.0, 0.0, 19.479949]], "positions": [[0.0, 0.0, 10.496397], [1.677372, 1.960358, 8.983553], [0.0, 1.960358, 10.085304], [1.677372, 0.0, 12.479949], [1.677372, 0.0, 9.394645], [0.0, 1.960358, 7.0]]}}, "second": {"name": "WSi2N4", "formula": "WSi2N4", "structure_type": "seven planes, like MoSi₂N₄", "edges_against_the_facing_vacuum_eV": {"r2SCAN": {"valence": -5.199, "conduction": -2.913}, "HSE06": {"valence": -5.583, "conduction": -2.824}, "HSE06_with_spin_orbit_shift": {"valence": -5.598, "conduction": -2.868}}, "edges_in_this_cell's_zone": ["Γ", "K"], "gap_eV": 2.73, "least_direct_gap_eV": 2.76, "vacuum_rise_from_far_to_facing_side_eV": 0.0, "before_relaxing": {"symbols": ["N", "Si", "N", "W", "N", "Si", "N"], "cell": [[2.9484, 0.0, 0.0], [-1.4742, 2.553389, 0.0], [0.0, 0.0, 21.318539]], "positions": [[1.4742, 0.85113, 7.0], [0.0, 1.70226, 7.643982], [0.0, 1.70226, 9.463982], [0.0, 0.0, 10.659269], [0.0, 1.70226, 11.854557], [0.0, 1.70226, 13.674557], [1.4742, 0.85113, 14.318539]]}, "relaxed": {"symbols": ["N", "Si", "N", "W", "N", "Si", "N"], "cell": [[2.895136, 0.0, 0.0], [-1.447568, 2.507261, 0.0], [0.0, 0.0, 20.969224]], "positions": [[1.447568, 0.835754, 7.0], [0.0, 1.671507, 7.492922], [0.0, 1.671507, 9.227917], [0.0, -0.0, 10.484612], [0.0, 1.671507, 11.741307], [0.0, 1.671507, 13.476302], [1.447568, 0.835754, 13.969224]]}}, "alignment": "type II, with electrons in TiNBr and holes in WSi₂N₄, 0.78 eV apart", "barriers_from_first_into_second_eV": {"electron": 1.951, "hole": -0.818}, "stack": {"principal_strains": [[-0.0017, -0.0077], [0.0079, 0.0018]], "spacing_A": 3.324, "rigid_binding_meV_per_A2": 15.96, "rise_of_second_sheet_by_the_dipole_eV": -0.515, "before_relaxing": {"symbols": ["Ti", "Ti", "N", "Br", "N", "Br", "Ti", "Ti", "N", "Br", "N", "Br", "Ti", "Ti", "N", "Br", "N", "Br", "Ti", "Ti", "N", "Br", "N", "Br", "Ti", "Ti", "N", "Br", "N", "Br", "Ti", "Ti", "N", "Br", "N", "Br", "Ti", "Ti", "N", "Br", "N", "Br", "Ti", "Ti", "N", "Br", "N", "Br", "Ti", "Ti", "N", "Br", "N", "Br", "N", "Si", "N", "W", "N", "Si", "N", "N", "Si", "N", "W", "N", "Si", "N", "N", "Si", "N", "W", "N", "Si", "N", "N", "Si", "N", "W", "N", "Si", "N", "N", "Si", "N", "W", "N", "Si", "N", "N", "Si", "N", "W", "N", "Si", "N", "N", "Si", "N", "W", "N", "Si", "N", "N", "Si", "N", "W", "N", "Si", "N", "N", "Si", "N", "W", "N", "Si", "N", "N", "Si", "N", "W", "N", "Si", "N", "N", "Si", "N", "W", "N", "Si", "N", "N", "Si", "N", "W", "N", "Si", "N", "N", "Si", "N", "W", "N", "Si", "N", "N", "Si", "N", "W", "N", "Si", "N", "N", "Si", "N", "W", "N", "Si", "N", "N", "Si", "N", "W", "N", "Si", "N"], "cell": [[10.046654, 0.0, 0.0], [1e-06, 11.671697, 0.0], [0.0, 0.0, 29.617173]], "positions": [[0.0, 0.0, 10.496397], [1.674442, 1.945283, 8.983553], [0.0, 1.945283, 10.085304], [1.674442, 0.0, 12.479949], [1.674442, 0.0, 9.394645], [0.0, 1.945283, 7.0], [0.0, 3.890566, 10.496397], [1.674443, 5.835849, 8.983553], [0.0, 5.835849, 10.085304], [1.674443, 3.890566, 12.479949], [1.674443, 3.890566, 9.394645], [0.0, 5.835849, 7.0], [0.0, 7.781131, 10.496397], [1.674443, 9.726415, 8.983553], [1e-06, 9.726415, 10.085304], [1.674443, 7.781131, 12.479949], [1.674443, 7.781131, 9.394645], [1e-06, 9.726415, 7.0], [3.348885, 0.0, 10.496397], [5.023327, 1.945283, 8.983553], [3.348885, 1.945283, 10.085304], [5.023327, 0.0, 12.479949], [5.023327, 0.0, 9.394645], [3.348885, 1.945283, 7.0], [3.348885, 3.890566, 10.496397], [5.023327, 5.835849, 8.983553], [3.348885, 5.835849, 10.085304], [5.023327, 3.890566, 12.479949], [5.023327, 3.890566, 9.394645], [3.348885, 5.835849, 7.0], [3.348885, 7.781131, 10.496397], [5.023327, 9.726415, 8.983553], [3.348885, 9.726415, 10.085304], [5.023327, 7.781131, 12.479949], [5.023327, 7.781131, 9.394645], [3.348885, 9.726415, 7.0], [6.697769, 0.0, 10.496397], [8.372212, 1.945283, 8.983553], [6.697769, 1.945283, 10.085304], [8.372212, 0.0, 12.479949], [8.372212, 0.0, 9.394645], [6.697769, 1.945283, 7.0], [6.697769, 3.890566, 10.496397], [8.372212, 5.835849, 8.983553], [6.69777, 5.835849, 10.085304], [8.372212, 3.890566, 12.479949], [8.372212, 3.890566, 9.394645], [6.69777, 5.835849, 7.0], [6.69777, 7.781131, 10.496397], [8.372212, 9.726415, 8.983553], [6.69777, 9.726415, 10.085304], [8.372212, 7.781131, 12.479949], [8.372212, 7.781131, 9.394645], [6.69777, 9.726415, 7.0], [7.00777, 8.923773, 22.617173], [8.682212, 8.923773, 22.124251], [8.682212, 8.923773, 20.389256], [7.844991, 10.382735, 19.132561], [8.682212, 8.923773, 17.875866], [8.682212, 8.923773, 16.140871], [7.00777, 8.923773, 15.647949], [1.984443, 8.923773, 22.617173], [3.658885, 8.923773, 22.124251], [3.658885, 8.923773, 20.389256], [2.821664, 10.382735, 19.132561], [3.658885, 8.923773, 17.875866], [3.658885, 8.923773, 16.140871], [1.984443, 8.923773, 15.647949], [4.496106, 7.46481, 22.617173], [6.170548, 7.464811, 22.124251], [6.170548, 7.464811, 20.389256], [5.333327, 8.923773, 19.132561], [6.170548, 7.464811, 17.875866], [6.170548, 7.464811, 16.140871], [4.496106, 7.46481, 15.647949], [7.00777, 6.005848, 22.617173], [8.682212, 6.005849, 22.124251], [8.682212, 6.005849, 20.389256], [7.844991, 7.464811, 19.132561], [8.682212, 6.005849, 17.875866], [8.682212, 6.005849, 16.140871], [7.00777, 6.005848, 15.647949], [9.519433, 7.46481, 22.617173], [1.147221, 7.464811, 22.124251], [1.147221, 7.464811, 20.389256], [0.31, 8.923773, 19.132561], [1.147221, 7.464811, 17.875866], [1.147221, 7.464811, 16.140871], [9.519433, 7.46481, 15.647949], [1.984443, 6.005848, 22.617173], [3.658885, 6.005849, 22.124251], [3.658885, 6.005849, 20.389256], [2.821664, 7.464811, 19.132561], [3.658885, 6.005849, 17.875866], [3.658885, 6.005849, 16.140871], [1.984443, 6.005848, 15.647949], [4.496106, 4.546886, 22.617173], [6.170548, 4.546887, 22.124251], [6.170548, 4.546887, 20.389256], [5.333327, 6.005849, 19.132561], [6.170548, 4.546887, 17.875866], [6.170548, 4.546887, 16.140871], [4.496106, 4.546886, 15.647949], [7.00777, 3.087924, 22.617173], [8.682212, 3.087925, 22.124251], [8.682212, 3.087925, 20.389256], [7.844991, 4.546886, 19.132561], [8.682212, 3.087925, 17.875866], [8.682212, 3.087925, 16.140871], [7.00777, 3.087924, 15.647949], [9.519433, 4.546886, 22.617173], [1.147221, 4.546887, 22.124251], [1.147221, 4.546887, 20.389256], [0.31, 6.005849, 19.132561], [1.147221, 4.546887, 17.875866], [1.147221, 4.546887, 16.140871], [9.519433, 4.546886, 15.647949], [1.984443, 3.087924, 22.617173], [3.658885, 3.087925, 22.124251], [3.658885, 3.087925, 20.389256], [2.821664, 4.546886, 19.132561], [3.658885, 3.087925, 17.875866], [3.658885, 3.087925, 16.140871], [1.984443, 3.087924, 15.647949], [4.496106, 1.628962, 22.617173], [6.170548, 1.628962, 22.124251], [6.170548, 1.628962, 20.389256], [5.333327, 3.087924, 19.132561], [6.170548, 1.628962, 17.875866], [6.170548, 1.628962, 16.140871], [4.496106, 1.628962, 15.647949], [7.007769, 0.17, 22.617173], [8.682211, 0.17, 22.124251], [8.682211, 0.17, 20.389256], [7.84499, 1.628962, 19.132561], [8.682211, 0.17, 17.875866], [8.682211, 0.17, 16.140871], [7.007769, 0.17, 15.647949], [9.519433, 1.628962, 22.617173], [1.147221, 1.628962, 22.124251], [1.147221, 1.628962, 20.389256], [0.31, 3.087924, 19.132561], [1.147221, 1.628962, 17.875866], [1.147221, 1.628962, 16.140871], [9.519433, 1.628962, 15.647949], [1.984442, 0.17, 22.617173], [3.658884, 0.17, 22.124251], [3.658884, 0.17, 20.389256], [2.821664, 1.628962, 19.132561], [3.658884, 0.17, 17.875866], [3.658884, 0.17, 16.140871], [1.984442, 0.17, 15.647949], [4.496107, 10.382735, 22.617173], [6.170549, 10.382735, 22.124251], [6.170549, 10.382735, 20.389256], [5.333327, 0.17, 19.132561], [6.170549, 10.382735, 17.875866], [6.170549, 10.382735, 16.140871], [4.496107, 10.382735, 15.647949], [9.519433, 10.382735, 22.617173], [1.147222, 10.382735, 22.124251], [1.147222, 10.382735, 20.389256], [0.31, 0.17, 19.132561], [1.147222, 10.382735, 17.875866], [1.147222, 10.382735, 16.140871], [9.519433, 10.382735, 15.647949]]}, "relaxed": {"symbols": ["Ti", "Ti", "N", "Br", "N", "Br", "Ti", "Ti", "N", "Br", "N", "Br", "Ti", "Ti", "N", "Br", "N", "Br", "Ti", "Ti", "N", "Br", "N", "Br", "Ti", "Ti", "N", "Br", "N", "Br", "Ti", "Ti", "N", "Br", "N", "Br", "Ti", "Ti", "N", "Br", "N", "Br", "Ti", "Ti", "N", "Br", "N", "Br", "Ti", "Ti", "N", "Br", "N", "Br", "N", "Si", "N", "W", "N", "Si", "N", "N", "Si", "N", "W", "N", "Si", "N", "N", "Si", "N", "W", "N", "Si", "N", "N", "Si", "N", "W", "N", "Si", "N", "N", "Si", "N", "W", "N", "Si", "N", "N", "Si", "N", "W", "N", "Si", "N", "N", "Si", "N", "W", "N", "Si", "N", "N", "Si", "N", "W", "N", "Si", "N", "N", "Si", "N", "W", "N", "Si", "N", "N", "Si", "N", "W", "N", "Si", "N", "N", "Si", "N", "W", "N", "Si", "N", "N", "Si", "N", "W", "N", "Si", "N", "N", "Si", "N", "W", "N", "Si", "N", "N", "Si", "N", "W", "N", "Si", "N", "N", "Si", "N", "W", "N", "Si", "N", "N", "Si", "N", "W", "N", "Si", "N"], "cell": [[10.046654, 0.0, 0.0], [1e-06, 11.671697, 0.0], [0.0, 0.0, 29.765108]], "positions": [[0.000148, -0.000145, 10.505391], [1.674428, 1.944518, 8.982404], [10.046862, 1.94521, 10.090123], [1.671827, -0.000776, 12.487578], [1.674954, -5.6e-05, 9.401026], [10.046653, 1.945343, 7.000742], [10.046441, 3.891421, 10.506018], [1.674335, 5.835871, 8.982235], [10.04666, 5.835851, 10.090366], [1.672419, 3.893275, 12.489934], [1.674559, 3.890449, 9.40162], [10.04672, 5.835838, 7.0], [10.04627, 7.780351, 10.506357], [1.67442, 9.727106, 8.982388], [0.000137, 9.726395, 10.090231], [1.672817, 7.77908, 12.491456], [1.674444, 7.781219, 9.401976], [2.5e-05, 9.726301, 7.000748], [3.34867, -8.4e-05, 10.50544], [5.023342, 1.944417, 8.98234], [3.348776, 1.945172, 10.090685], [5.024898, 0.000874, 12.492307], [5.023357, -1.9e-05, 9.401795], [3.348925, 1.945338, 7.000749], [3.348986, 3.891208, 10.505386], [5.023443, 5.835801, 8.982241], [3.349075, 5.835834, 10.090552], [5.02594, 3.888856, 12.490063], [5.022896, 3.890352, 9.401465], [3.348861, 5.835833, 7.000029], [3.349131, 7.780476, 10.505426], [5.02336, 9.727259, 8.982379], [3.348898, 9.72641, 10.090624], [5.026548, 7.781931, 12.488665], [5.022649, 7.78129, 9.401313], [3.348909, 9.72631, 7.000768], [6.697646, 0.000143, 10.506529], [8.372244, 1.944435, 8.982426], [6.697699, 1.945101, 10.089779], [8.372991, -7e-06, 12.491654], [8.371369, -2.6e-05, 9.40174], [6.697756, 1.945341, 7.000739], [6.697734, 3.890557, 10.505925], [8.372179, 5.835802, 8.982336], [6.697688, 5.835798, 10.090209], [8.371356, 3.891058, 12.491793], [8.37225, 3.890376, 9.401738], [6.697763, 5.835857, 7.000036], [6.697736, 7.780903, 10.505584], [8.372232, 9.727249, 8.98245], [6.697691, 9.72654, 10.090017], [8.370379, 7.78057, 12.491889], [8.37264, 7.78127, 9.40167], [6.697767, 9.72622, 7.000814], [7.005178, 8.923574, 22.764335], [8.682635, 8.923716, 22.27684], [8.683337, 8.923514, 20.539379], [7.847408, 10.382647, 19.28683], [8.682789, 8.924042, 18.033263], [8.682634, 8.923997, 16.293404], [7.004, 8.924147, 15.810802], [1.981854, 8.923572, 22.764436], [3.659305, 8.923719, 22.27696], [3.660135, 8.923555, 20.539685], [2.824095, 10.382695, 19.287637], [3.659581, 8.924122, 18.035545], [3.658548, 8.924128, 16.296889], [1.982276, 8.925338, 15.81549], [4.493429, 7.464792, 22.764918], [6.170881, 7.464682, 22.277473], [6.171739, 7.464969, 20.539904], [5.335971, 8.923925, 19.287544], [6.172692, 7.464376, 18.034039], [6.170434, 7.464974, 16.295055], [4.491445, 7.464316, 15.820227], [7.005166, 6.005709, 22.764905], [8.682596, 6.0058, 22.276882], [8.683322, 6.005573, 20.539415], [7.847472, 7.4647, 19.286994], [8.682577, 6.005916, 18.033412], [8.68276, 6.005948, 16.293558], [7.004217, 6.006065, 15.809448], [9.516712, 7.464793, 22.76487], [1.147528, 7.464716, 22.277453], [1.148219, 7.465011, 20.539936], [0.312473, 8.923878, 19.287388], [1.149451, 7.464401, 18.034345], [1.148794, 7.465139, 16.295202], [9.518573, 7.464629, 15.81466], [1.981848, 6.00566, 22.76441], [3.659301, 6.005791, 22.276978], [3.660128, 6.005572, 20.539717], [2.824087, 7.464728, 19.287771], [3.65899, 6.005872, 18.035814], [3.65787, 6.005906, 16.297208], [1.98207, 6.005851, 15.812575], [4.493426, 4.546866, 22.764809], [6.170882, 4.546848, 22.277451], [6.171779, 4.547198, 20.539931], [5.335898, 6.00606, 19.287494], [6.17252, 4.546702, 18.033993], [6.17034, 4.547548, 16.294877], [4.491679, 4.547717, 15.818458], [7.005181, 3.087745, 22.764225], [8.682638, 3.087834, 22.276832], [8.683327, 3.087599, 20.539364], [7.847454, 4.546713, 19.286953], [8.682986, 3.087905, 18.033183], [8.68256, 3.087962, 16.29325], [7.003769, 3.088168, 15.811901], [9.516713, 4.546867, 22.764696], [1.14754, 4.546813, 22.277414], [1.148212, 4.54715, 20.539864], [0.312504, 6.006075, 19.287243], [1.149184, 4.546688, 18.034592], [1.148635, 4.547343, 16.29556], [9.518499, 4.547251, 15.813643], [1.981846, 3.087755, 22.764349], [3.65931, 3.087842, 22.276932], [3.660139, 3.087594, 20.539635], [2.824087, 4.546672, 19.287735], [3.660026, 3.087776, 18.035337], [3.659035, 3.087719, 16.296711], [1.982452, 3.086996, 15.817908], [4.493411, 1.62894, 22.764924], [6.170839, 1.628864, 22.277461], [6.171766, 1.629193, 20.539908], [5.336037, 3.088165, 19.287592], [6.171906, 1.628768, 18.033934], [6.170059, 1.629507, 16.294428], [4.492523, 1.629325, 15.812582], [7.005173, 0.169808, 22.764433], [8.682616, 0.169954, 22.276888], [8.683282, 0.169743, 20.5394], [7.847373, 1.628806, 19.286794], [8.683212, 0.170152, 18.03302], [8.682455, 0.170136, 16.293064], [7.003449, 0.170308, 15.81343], [9.516694, 1.628936, 22.765108], [1.147515, 1.628866, 22.277514], [1.148238, 1.629208, 20.540034], [0.312451, 3.088213, 19.287481], [1.148271, 1.628776, 18.035431], [1.148174, 1.629395, 16.296867], [9.518056, 1.629153, 15.810689], [1.981847, 0.169812, 22.764478], [3.659295, 0.169956, 22.27695], [3.660132, 0.169754, 20.539617], [2.824088, 1.628783, 19.287607], [3.660604, 0.170152, 18.035183], [3.659611, 0.170127, 16.296544], [1.982607, 0.17074, 15.821574], [4.493419, 10.382725, 22.764864], [6.170859, 10.382646, 22.277435], [6.171781, 10.38294, 20.539928], [5.336177, 0.170114, 19.287657], [6.172088, 10.382195, 18.033944], [6.170178, 10.382743, 16.294563], [4.492345, 10.381737, 15.814177], [9.516705, 10.382727, 22.764881], [1.147539, 10.382647, 22.277482], [1.148249, 10.382938, 20.539995], [0.312412, 0.170169, 19.287617], [1.148513, 10.382268, 18.035209], [1.148289, 10.382981, 16.296505], [9.518175, 10.382434, 15.811427]]}}, "notes_on_the_results": {"warnings": ["Whatever its alignment is said to be, the junction has next to no gap, by HSE06's or r²SCAN's edges or at the k-points of the strained stack. Electrons can then cross between the sheets, which the stack's coarse k-mesh counts badly, so the dipole, the barriers and the type of alignment are unreliable."]}, "run_times": ["r²SCAN+rVV10 relaxation of a free sheet in VASP, on 10×8 k-points (6 atoms): 735 s on 16 vCPUs (AMD EPYC).", "r²SCAN and HSE06 bands of a free sheet in VASP, on 14×12 k-points (6 atoms): 1,091 s on 16 vCPUs (Intel Xeon).", "r²SCAN bands of a free sheet with spin–orbit coupling in VASP, on 28×24 k-points (6 atoms): 1,035 s on 16 vCPUs (AMD EPYC).", "r²SCAN+rVV10 relaxation of a free sheet in VASP, on 11×11 k-points (7 atoms): 219 s on 16 vCPUs (AMD EPYC).", "r²SCAN and HSE06 bands of a free sheet in VASP, on 18×18 k-points (7 atoms): 476 s on 16 vCPUs (Intel Xeon).", "r²SCAN bands of a free sheet with spin–orbit coupling in VASP, on 36×36 k-points (7 atoms): 925 s on 16 vCPUs (AMD EPYC).", "r²SCAN+rVV10 search for the stack's spacing in VASP, on 2×2 k-points (166 atoms): 3,659 s on 60 vCPUs (Intel Xeon).", "r²SCAN+rVV10 relaxation of the stack in VASP, on 2×2 k-points (166 atoms): 2,906 s on 60 vCPUs (Intel Xeon).", "r²SCAN+rVV10 energy and dipole of the stack in VASP, on 2×2 k-points (166 atoms): 3,000 s on 60 vCPUs (Intel Xeon).", "r²SCAN+rVV10 energy and dipole of the stack's lower sheet in VASP, on 2×2 k-points (54 atoms): 1,125 s on 60 vCPUs (AMD EPYC).", "r²SCAN+rVV10 energy and dipole of the stack's upper sheet in VASP, on 2×2 k-points (112 atoms): 701 s on 60 vCPUs (AMD EPYC)."]}